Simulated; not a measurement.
{"series": "Quadrupole couplings: perfect cells of amorphous In–Ga–Zn oxides in which Zn is 1/2 of the cations", "what_changes": "how much of the rest is Ga, in place of In, and the rate of cooling where the members' names differ in it", "about": "These values are gathered from the members' own records, and the series may have further members that aren't given here. A pair of members is compared in the methods that have both. The methods disagree on it if two put it in opposite orders, each by more than any stated margin, and it's otherwise too close to tell if one is within that margin. Signs are counted likewise. A percentage is null where the mean size is within the margin. Agreement between methods doesn't show that they're right.", "quantities": [{"quantity": "the mean over a film of the mean size of ¹¹⁵In's C_Q over a cell's atoms, in MHz", "methods_and_checks": ["Plane-wave PAW DFT in VASP 6.6.1, with the potentials In_d, Ga_d_GW, Zn, O and H, at 450 eV, in a periodic amorphous cell of about 72 metal atoms, made self-consistent at the one k-point (¼, ¼, ¼). Each run begins with a rough one in PBEsol, which in a charged cell gives a BRMIX warning, as it starts from neutral atoms. Every run is a single point at a structure that r²SCAN relaxed in our DFT code, in a cell that a learned potential had quenched. r²SCAN and LAK are meta-GGAs, and HSE06 is a screened hybrid. A quadrupole coupling, as NMR sees it, is C_Q = eQV_zz/h, where V_zz is the largest principal value in size of the electric field gradient at the nucleus, with the atoms at rest and no spin. η is that tensor's asymmetry, from 0 to 1, and near 1 the sign of C_Q means little. Q is 2.85783 for ²H, −25.58 for ¹⁷O, 772 for ¹¹⁵In, 107 for ⁷¹Ga and 122 for ⁶⁷Zn, in mb (Pyykkö, Mol. Phys. 116, 1328, 2018), the last good to 8%. The cores are frozen, so their polarisation is left out. Semicore r²SCAN frees the s and p shells under the metals' d shells, with their _sv_GW potentials at 520 eV. In, Ga and Zn count as bonded to O within 2.65, 2.35 and 2.5 Å, and to H within 2.45, 2.2 and 2.25, and H to O within 1.3. Against PySCF's r²SCAN with all electrons in 11 small molecules, the gradients at In, Ga and Zn were on average 10 to 12% too small with the usual potentials, and 2 to 4% with semicore ones, which free the next s and p shells. With either they were about 4% too small at O, and 3% too large at H. In four cells of amorphous InGaZnO₄, semicore potentials raised In's by 10%, Ga's by 9% and Zn's by 4%. No value here is corrected for that. In five defects' cells with the usual potentials, a cutoff of 600 eV or four k-points moved an element's in r²SCAN by under 1% on average. No larger cell was tried, and no second code has repeated a film. Against seven measured couplings of Zn, Ga and O in crystalline oxides and hydroxides, r²SCAN's median miss was 20%, which misses our bar of 15%, LAK's 20% and HSE06's 18%. r²SCAN's were 20 to 26% too small at three Ga, 43% at the one Zn, and up to 17% too large at three O. With semicore potentials, which we tried afterwards, its median miss was 18%. We found none at In or H, or in a film. The methods share their atoms, so they can agree on a difference that is only the sample's scatter."], "members": [{"member": "In:Ga:Zn = 1:0:1, cooled at 10 K/ps", "note": "Over 7 values, with a standard error of about 4.", "r²SCAN": 199.0, "LAK": 197.0, "HSE06": 210.0, "semicore r²SCAN": 215.0}, {"member": "In:Ga:Zn = 5:1:6, cooled at 10 K/ps", "note": "Over 7 values, with a standard error of about 5.", "r²SCAN": 196.0, "LAK": 194.0, "HSE06": 207.0, "semicore r²SCAN": 214.0}, {"member": "In:Ga:Zn = 2:1:3, cooled at 10 K/ps", "note": "Over 7 values, with a standard error of about 6.", "r²SCAN": 201.0, "LAK": 199.0, "HSE06": 212.0, "semicore r²SCAN": 219.0}, {"member": "In:Ga:Zn = 1:1:2, cooled at 30 K/ps", "note": "Over 8 values, with a standard error of about 3.", "r²SCAN": 208.0, "LAK": 206.0, "HSE06": 219.0, "semicore r²SCAN": 227.0}], "agreement": {"margin": 8.0, "all methods": {"on_each_member's_sign": {"agree": 4, "disagree": 0}, "on_each_pair's_order": {"agree": 2, "disagree": 0, "too_close_to_tell": 4}}, "LAK against r²SCAN": {"on_each_member's_sign": {"agree": 4, "disagree": 0}, "on_each_pair's_order": {"agree": 2, "disagree": 0, "too_close_to_tell": 4}, "mean_difference": -2.0, "mean_absolute_difference_as_percent_of_the_mean_size": 1.0, "mean_absolute_difference_in_changes_between_members_as_percent_of_their_mean_size": null}, "HSE06 against r²SCAN": {"on_each_member's_sign": {"agree": 4, "disagree": 0}, "on_each_pair's_order": {"agree": 2, "disagree": 0, "too_close_to_tell": 4}, "mean_difference": 11.0, "mean_absolute_difference_as_percent_of_the_mean_size": 5.5, "mean_absolute_difference_in_changes_between_members_as_percent_of_their_mean_size": null}, "semicore r²SCAN against r²SCAN": {"on_each_member's_sign": {"agree": 4, "disagree": 0}, "on_each_pair's_order": {"agree": 2, "disagree": 0, "too_close_to_tell": 4}, "mean_difference": 17.8, "mean_absolute_difference_as_percent_of_the_mean_size": 8.8, "mean_absolute_difference_in_changes_between_members_as_percent_of_their_mean_size": null}}}, {"quantity": "the mean over a film of the mean size of ¹⁷O's C_Q over a cell's atoms, in MHz", "methods_and_checks": ["Plane-wave PAW DFT in VASP 6.6.1, with the potentials In_d, Ga_d_GW, Zn, O and H, at 450 eV, in a periodic amorphous cell of about 72 metal atoms, made self-consistent at the one k-point (¼, ¼, ¼). Each run begins with a rough one in PBEsol, which in a charged cell gives a BRMIX warning, as it starts from neutral atoms. Every run is a single point at a structure that r²SCAN relaxed in our DFT code, in a cell that a learned potential had quenched. r²SCAN and LAK are meta-GGAs, and HSE06 is a screened hybrid. A quadrupole coupling, as NMR sees it, is C_Q = eQV_zz/h, where V_zz is the largest principal value in size of the electric field gradient at the nucleus, with the atoms at rest and no spin. η is that tensor's asymmetry, from 0 to 1, and near 1 the sign of C_Q means little. Q is 2.85783 for ²H, −25.58 for ¹⁷O, 772 for ¹¹⁵In, 107 for ⁷¹Ga and 122 for ⁶⁷Zn, in mb (Pyykkö, Mol. Phys. 116, 1328, 2018), the last good to 8%. The cores are frozen, so their polarisation is left out. Semicore r²SCAN frees the s and p shells under the metals' d shells, with their _sv_GW potentials at 520 eV. In, Ga and Zn count as bonded to O within 2.65, 2.35 and 2.5 Å, and to H within 2.45, 2.2 and 2.25, and H to O within 1.3. Against PySCF's r²SCAN with all electrons in 11 small molecules, the gradients at In, Ga and Zn were on average 10 to 12% too small with the usual potentials, and 2 to 4% with semicore ones, which free the next s and p shells. With either they were about 4% too small at O, and 3% too large at H. In four cells of amorphous InGaZnO₄, semicore potentials raised In's by 10%, Ga's by 9% and Zn's by 4%. No value here is corrected for that. In five defects' cells with the usual potentials, a cutoff of 600 eV or four k-points moved an element's in r²SCAN by under 1% on average. No larger cell was tried, and no second code has repeated a film. Against seven measured couplings of Zn, Ga and O in crystalline oxides and hydroxides, r²SCAN's median miss was 20%, which misses our bar of 15%, LAK's 20% and HSE06's 18%. r²SCAN's were 20 to 26% too small at three Ga, 43% at the one Zn, and up to 17% too large at three O. With semicore potentials, which we tried afterwards, its median miss was 18%. We found none at In or H, or in a film. The methods share their atoms, so they can agree on a difference that is only the sample's scatter."], "members": [{"member": "In:Ga:Zn = 1:0:1, cooled at 10 K/ps", "note": "Over 7 values, with a standard error of about 0.05.", "r²SCAN": 2.65, "LAK": 2.49, "HSE06": 2.8, "semicore r²SCAN": 2.64}, {"member": "In:Ga:Zn = 5:1:6, cooled at 10 K/ps", "note": "Over 7 values, with a standard error of about 0.05.", "r²SCAN": 2.94, "LAK": 2.76, "HSE06": 3.09, "semicore r²SCAN": 2.94}, {"member": "In:Ga:Zn = 2:1:3, cooled at 10 K/ps", "note": "Over 7 values, with a standard error of about 0.04.", "r²SCAN": 3.11, "LAK": 2.93, "HSE06": 3.25, "semicore r²SCAN": 3.11}, {"member": "In:Ga:Zn = 1:1:2, cooled at 30 K/ps", "note": "Over 8 values, with a standard error of about 0.04.", "r²SCAN": 3.51, "LAK": 3.28, "HSE06": 3.66, "semicore r²SCAN": 3.51}, {"member": "In:Ga:Zn = 0:1:1, cooled at 10 K/ps", "note": "Over 8 values, with a standard error of about 0.03.", "r²SCAN": 4.22, "LAK": 3.96, "HSE06": 4.37, "semicore r²SCAN": 4.23}], "agreement": {"margin": 0.08, "all methods": {"on_each_member's_sign": {"agree": 5, "disagree": 0}, "on_each_pair's_order": {"agree": 10, "disagree": 0}}, "LAK against r²SCAN": {"on_each_member's_sign": {"agree": 5, "disagree": 0}, "on_each_pair's_order": {"agree": 10, "disagree": 0}, "mean_difference": -0.202, "mean_absolute_difference_as_percent_of_the_mean_size": 6.1, "mean_absolute_difference_in_changes_between_members_as_percent_of_their_mean_size": 6.7}, "HSE06 against r²SCAN": {"on_each_member's_sign": {"agree": 5, "disagree": 0}, "on_each_pair's_order": {"agree": 10, "disagree": 0}, "mean_difference": 0.148, "mean_absolute_difference_as_percent_of_the_mean_size": 4.5, "mean_absolute_difference_in_changes_between_members_as_percent_of_their_mean_size": 0.5}, "semicore r²SCAN against r²SCAN": {"on_each_member's_sign": {"agree": 5, "disagree": 0}, "on_each_pair's_order": {"agree": 10, "disagree": 0}, "mean_difference": 0.0, "mean_absolute_difference_as_percent_of_the_mean_size": 0.1, "mean_absolute_difference_in_changes_between_members_as_percent_of_their_mean_size": 1.1}}}, {"quantity": "the mean over a film of the mean size of ⁶⁷Zn's C_Q over a cell's atoms, in MHz", "methods_and_checks": ["Plane-wave PAW DFT in VASP 6.6.1, with the potentials In_d, Ga_d_GW, Zn, O and H, at 450 eV, in a periodic amorphous cell of about 72 metal atoms, made self-consistent at the one k-point (¼, ¼, ¼). Each run begins with a rough one in PBEsol, which in a charged cell gives a BRMIX warning, as it starts from neutral atoms. Every run is a single point at a structure that r²SCAN relaxed in our DFT code, in a cell that a learned potential had quenched. r²SCAN and LAK are meta-GGAs, and HSE06 is a screened hybrid. A quadrupole coupling, as NMR sees it, is C_Q = eQV_zz/h, where V_zz is the largest principal value in size of the electric field gradient at the nucleus, with the atoms at rest and no spin. η is that tensor's asymmetry, from 0 to 1, and near 1 the sign of C_Q means little. Q is 2.85783 for ²H, −25.58 for ¹⁷O, 772 for ¹¹⁵In, 107 for ⁷¹Ga and 122 for ⁶⁷Zn, in mb (Pyykkö, Mol. Phys. 116, 1328, 2018), the last good to 8%. The cores are frozen, so their polarisation is left out. Semicore r²SCAN frees the s and p shells under the metals' d shells, with their _sv_GW potentials at 520 eV. In, Ga and Zn count as bonded to O within 2.65, 2.35 and 2.5 Å, and to H within 2.45, 2.2 and 2.25, and H to O within 1.3. Against PySCF's r²SCAN with all electrons in 11 small molecules, the gradients at In, Ga and Zn were on average 10 to 12% too small with the usual potentials, and 2 to 4% with semicore ones, which free the next s and p shells. With either they were about 4% too small at O, and 3% too large at H. In four cells of amorphous InGaZnO₄, semicore potentials raised In's by 10%, Ga's by 9% and Zn's by 4%. No value here is corrected for that. In five defects' cells with the usual potentials, a cutoff of 600 eV or four k-points moved an element's in r²SCAN by under 1% on average. No larger cell was tried, and no second code has repeated a film. Against seven measured couplings of Zn, Ga and O in crystalline oxides and hydroxides, r²SCAN's median miss was 20%, which misses our bar of 15%, LAK's 20% and HSE06's 18%. r²SCAN's were 20 to 26% too small at three Ga, 43% at the one Zn, and up to 17% too large at three O. With semicore potentials, which we tried afterwards, its median miss was 18%. We found none at In or H, or in a film. The methods share their atoms, so they can agree on a difference that is only the sample's scatter."], "members": [{"member": "In:Ga:Zn = 1:0:1, cooled at 10 K/ps", "note": "Over 7 values, with a standard error of about 0.5.", "r²SCAN": 21.2, "LAK": 21.6, "HSE06": 21.7, "semicore r²SCAN": 21.8}, {"member": "In:Ga:Zn = 5:1:6, cooled at 10 K/ps", "note": "Over 7 values, with a standard error of about 0.2.", "r²SCAN": 20.7, "LAK": 21.1, "HSE06": 21.2, "semicore r²SCAN": 21.5}, {"member": "In:Ga:Zn = 2:1:3, cooled at 10 K/ps", "note": "Over 7 values, with a standard error of about 0.6.", "r²SCAN": 21.2, "LAK": 21.6, "HSE06": 21.8, "semicore r²SCAN": 22.1}, {"member": "In:Ga:Zn = 1:1:2, cooled at 30 K/ps", "note": "Over 8 values, with a standard error of about 0.5.", "r²SCAN": 22.4, "LAK": 22.8, "HSE06": 23.0, "semicore r²SCAN": 23.2}, {"member": "In:Ga:Zn = 0:1:1, cooled at 10 K/ps", "note": "Over 8 values, with a standard error of about 0.4.", "r²SCAN": 21.8, "LAK": 22.2, "HSE06": 22.4, "semicore r²SCAN": 22.6}], "agreement": {"margin": 0.9, "all methods": {"on_each_member's_sign": {"agree": 5, "disagree": 0}, "on_each_pair's_order": {"agree": 4, "disagree": 0, "too_close_to_tell": 6}}, "LAK against r²SCAN": {"on_each_member's_sign": {"agree": 5, "disagree": 0}, "on_each_pair's_order": {"agree": 4, "disagree": 0, "too_close_to_tell": 6}, "mean_difference": 0.4, "mean_absolute_difference_as_percent_of_the_mean_size": 1.9, "mean_absolute_difference_in_changes_between_members_as_percent_of_their_mean_size": null}, "HSE06 against r²SCAN": {"on_each_member's_sign": {"agree": 5, "disagree": 0}, "on_each_pair's_order": {"agree": 4, "disagree": 0, "too_close_to_tell": 6}, "mean_difference": 0.56, "mean_absolute_difference_as_percent_of_the_mean_size": 2.6, "mean_absolute_difference_in_changes_between_members_as_percent_of_their_mean_size": null}, "semicore r²SCAN against r²SCAN": {"on_each_member's_sign": {"agree": 5, "disagree": 0}, "on_each_pair's_order": {"agree": 4, "disagree": 0, "too_close_to_tell": 6}, "mean_difference": 0.78, "mean_absolute_difference_as_percent_of_the_mean_size": 3.6, "mean_absolute_difference_in_changes_between_members_as_percent_of_their_mean_size": null}}}, {"quantity": "the mean over a film of the mean size of ⁷¹Ga's C_Q over a cell's atoms, in MHz", "methods_and_checks": ["Plane-wave PAW DFT in VASP 6.6.1, with the potentials In_d, Ga_d_GW, Zn, O and H, at 450 eV, in a periodic amorphous cell of about 72 metal atoms, made self-consistent at the one k-point (¼, ¼, ¼). Each run begins with a rough one in PBEsol, which in a charged cell gives a BRMIX warning, as it starts from neutral atoms. Every run is a single point at a structure that r²SCAN relaxed in our DFT code, in a cell that a learned potential had quenched. r²SCAN and LAK are meta-GGAs, and HSE06 is a screened hybrid. A quadrupole coupling, as NMR sees it, is C_Q = eQV_zz/h, where V_zz is the largest principal value in size of the electric field gradient at the nucleus, with the atoms at rest and no spin. η is that tensor's asymmetry, from 0 to 1, and near 1 the sign of C_Q means little. Q is 2.85783 for ²H, −25.58 for ¹⁷O, 772 for ¹¹⁵In, 107 for ⁷¹Ga and 122 for ⁶⁷Zn, in mb (Pyykkö, Mol. Phys. 116, 1328, 2018), the last good to 8%. The cores are frozen, so their polarisation is left out. Semicore r²SCAN frees the s and p shells under the metals' d shells, with their _sv_GW potentials at 520 eV. In, Ga and Zn count as bonded to O within 2.65, 2.35 and 2.5 Å, and to H within 2.45, 2.2 and 2.25, and H to O within 1.3. Against PySCF's r²SCAN with all electrons in 11 small molecules, the gradients at In, Ga and Zn were on average 10 to 12% too small with the usual potentials, and 2 to 4% with semicore ones, which free the next s and p shells. With either they were about 4% too small at O, and 3% too large at H. In four cells of amorphous InGaZnO₄, semicore potentials raised In's by 10%, Ga's by 9% and Zn's by 4%. No value here is corrected for that. In five defects' cells with the usual potentials, a cutoff of 600 eV or four k-points moved an element's in r²SCAN by under 1% on average. No larger cell was tried, and no second code has repeated a film. Against seven measured couplings of Zn, Ga and O in crystalline oxides and hydroxides, r²SCAN's median miss was 20%, which misses our bar of 15%, LAK's 20% and HSE06's 18%. r²SCAN's were 20 to 26% too small at three Ga, 43% at the one Zn, and up to 17% too large at three O. With semicore potentials, which we tried afterwards, its median miss was 18%. We found none at In or H, or in a film. The methods share their atoms, so they can agree on a difference that is only the sample's scatter."], "members": [{"member": "In:Ga:Zn = 5:1:6, cooled at 10 K/ps", "note": "Over 7 values, with a standard error of about 0.8.", "r²SCAN": 16.4, "LAK": 16.5, "HSE06": 17.1, "semicore r²SCAN": 17.9}, {"member": "In:Ga:Zn = 2:1:3, cooled at 10 K/ps", "note": "Over 7 values, with a standard error of about 0.4.", "r²SCAN": 15.0, "LAK": 15.1, "HSE06": 15.6, "semicore r²SCAN": 16.3}, {"member": "In:Ga:Zn = 1:1:2, cooled at 30 K/ps", "note": "Over 8 values, with a standard error of about 0.5.", "r²SCAN": 15.4, "LAK": 15.4, "HSE06": 16.0, "semicore r²SCAN": 16.8}, {"member": "In:Ga:Zn = 0:1:1, cooled at 10 K/ps", "note": "Over 8 values, with a standard error of about 0.4.", "r²SCAN": 15.8, "LAK": 15.8, "HSE06": 16.4, "semicore r²SCAN": 17.3}], "agreement": {"margin": 1.2, "all methods": {"on_each_member's_sign": {"agree": 4, "disagree": 0}, "on_each_pair's_order": {"agree": 1, "disagree": 0, "too_close_to_tell": 5}}, "LAK against r²SCAN": {"on_each_member's_sign": {"agree": 4, "disagree": 0}, "on_each_pair's_order": {"agree": 1, "disagree": 0, "too_close_to_tell": 5}, "mean_difference": 0.05, "mean_absolute_difference_as_percent_of_the_mean_size": 0.3, "mean_absolute_difference_in_changes_between_members_as_percent_of_their_mean_size": null}, "HSE06 against r²SCAN": {"on_each_member's_sign": {"agree": 4, "disagree": 0}, "on_each_pair's_order": {"agree": 1, "disagree": 0, "too_close_to_tell": 5}, "mean_difference": 0.625, "mean_absolute_difference_as_percent_of_the_mean_size": 4.0, "mean_absolute_difference_in_changes_between_members_as_percent_of_their_mean_size": null}, "semicore r²SCAN against r²SCAN": {"on_each_member's_sign": {"agree": 4, "disagree": 0}, "on_each_pair's_order": {"agree": 1, "disagree": 0, "too_close_to_tell": 5}, "mean_difference": 1.43, "mean_absolute_difference_as_percent_of_the_mean_size": 9.1, "mean_absolute_difference_in_changes_between_members_as_percent_of_their_mean_size": null}}}]}